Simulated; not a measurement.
{"formula": "Hg3S2F2", "space_group": "I2_13", "property": "Seebeck coefficient against doping and temperature", "of": {"carriers": "electrons"}, "method": {"name": "Boltzmann equation at a constant relaxation time, on r²SCAN's bands with spin–orbit coupling", "program": "The DFT code and BoltzTraP2 26.3.1", "known_error": "In our only tests with gaps over 1 eV in r²SCAN, on three oxides and TiCoSb, whose gaps reach 2.2 eV, it fell short of all 14 measured coefficients, typically by a third."}, "notes": ["BoltzTraP2 interpolated the bands from 80 k-points that symmetry leaves distinct, and misses further points near the edges by about 1 meV.", "Each mass is that of one parabolic band with as many electrons and the same conductivity or Seebeck coefficient.", "While one sign of carrier conducts, the coefficient depends on how the relaxation time changes with energy, and not on its length. The second set of values has scattering in proportion to the density of states, which in doped crystals missed measurements by more, nearly always falling short, and sometimes had the wrong sign.", "The highest power factor is sought among the dopings of 10¹⁷ to 10²¹ per cm³ that give the coefficient the carriers' own sign, and leave the Fermi level within 0.5 eV of the gap.", "Doping only moves the Fermi level in the static crystal's bands, which is crude at 10²¹ per cm³. Phonon drag and polarons are left out, and whether the crystal can be so doped or so heated isn't calculated.", "The remaining notes are on the crystal's structure and ground state.", "The gap in r²SCAN is typically 20 to 30% too narrow, by our tests."], "caution": "Some of these results are doubtful; see the notes after them.", "values": {"net_doping_per_cm3": [1e+18, 1e+19, 1e+20, 1e+21], "seebeck_coefficient_microvolt_per_K": {"300 K": [-361, -175, -51, null], "600 K": [-451, -258, -96, null], "900 K": [-506, -310, -135, null]}, "seebeck_coefficient_with_scattering_by_density_of_states_microvolt_per_K": {"300 K": [-310, -133, -28, null], "600 K": [-400, -208, -58, null], "900 K": [-451, -256, -86, null]}, "conductivity_over_relaxation_time_1e18_per_ohm_m_s": {"300 K": [0.077, 0.76, 6.9, null], "600 K": [0.074, 0.73, 6.7, null], "900 K": [0.07, 0.69, 6.5, null]}, "fermi_level_above_the_conduction_band_bottom_eV": {"300 K": [-0.04, 0.03, 0.21, null], "600 K": [-0.14, -0.01, 0.19, null], "900 K": [-0.26, -0.08, 0.17, null]}, "conductivity_mass_in_electron_masses": {"300 K": [0.37, 0.37, 0.41, null], "600 K": [0.38, 0.39, 0.42, null], "900 K": [0.4, 0.41, 0.44, null]}, "seebeck_mass_in_electron_masses": {"300 K": [0.35, 0.36, 0.37, null], "600 K": [0.36, 0.36, 0.37, null], "900 K": [0.37, 0.37, 0.38, null]}, "highest_power_factor_over_relaxation_time_1e10_W_per_m_K2_s": {"300 K": 2.4, "600 K": 6.6, "900 K": 12}, "doping_at_that_power_factor_per_cm3": {"300 K": 2e+19, "600 K": 5e+19, "900 K": 9e+19}, "seebeck_coefficient_at_that_power_factor_microvolt_per_K": {"300 K": -132, "600 K": -137, "900 K": -140}, "gap_of_these_bands_eV": 2.39}, "structure": {"cell": {"a": 8.183}, "sites": [["Hg", "12b", 0.3278, 0, 0.25], ["S", "8a", 0.2887, 0.2887, 0.2887], ["F", "8a", 0.033, 0.033, 0.033]], "relaxed_in": "r²SCAN", "starting_structure": "a measured one from the Crystallography Open Database"}, "ground_state": {"method": "r²SCAN", "program": "dft", "energy_above_hull_meV_per_atom": 0, "magnetic_order": "none"}, "notes_on_the_results": {"notes": ["The bands have a gap of 2.39 eV, against a gap of 2.42 eV without spin–orbit coupling.", "Within 0.3 eV of their bottom, the conduction bands have minima at Γ (one valley).", "A null Seebeck coefficient at one doping is where the Fermi level would lie over 0.5 eV beyond the gap, which wasn't calculated."]}, "run_times": {"this_property": ["r²SCAN+SOC single point with band energies, 3 runs (14 atoms, 32 k-points): from 18 s (bands at 11 k-points) to 64 s (bands at 87 k-points) on 16 vCPUs (Intel Xeon), summing to 1.9 min.", "BoltzTraP2, band interpolation and Boltzmann transport (14 atoms, 24 bands, 80 irreducible k-points): 5 s on 4 vCPUs (AMD EPYC).", "BoltzTraP2, band interpolation and search for valleys (14 atoms, 24 bands, 80 irreducible k-points): 2 s on 4 vCPUs (AMD EPYC).", "Together these used 31 vCPU-minutes."]}}